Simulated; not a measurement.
{"formula": "Y2Ni3AuGa4", "space_group": "P-4m2", "property": "relaxed structure and formation energy", "method": {"name": "r²SCAN", "program": "dft", "known_error": "On magnetic metals in our tests, it missed measured formation enthalpies by 0.08 eV per atom and volumes by 2% on average. Its competing phases and elements may have used any of our builds. Put on one zero, their energies agreed within 0.13 meV per atom in nine of ten, but about one magnetic run in fifty ended in another state."}, "notes": ["A learned potential took the relaxation's first steps, and DFT finished it. No distortion of lower symmetry was looked for, except any that an order of spins or orbitals brings, so the crystal may be unstable against one.", "The values with spin–orbit coupling rest on a further run, with no atom moved and the spins started along c. All the others leave it out.", "The hull is built from a list of measured and predicted phases of these elements, in the same method. Most of those were relaxed by a learned potential and then loosely by DFT, which in a few left the potential's cell as it was.", "In our tests the cohesive energies of 22 transition metals missed by 0.4 eV per atom on average, and a compound carries its elements' errors in proportion.", "The states at the Fermi level are averaged over about 0.1 eV.", "A label such as Ni1 counts that element's sites, in the structure's order.", "The formation energy is relative to hcp Y (ferromagnetic in r²SCAN, unlike the real metal; the moments lower that metal by about 40 meV per Y atom), ferromagnetic fcc Ni, fcc Au and α-Ga.", "Our list of phases has no other structure of this formula, so none was compared."], "caution": "Some of these results are doubtful; see the notes after them.", "values": {"formation_energy_eV_per_atom": -0.613, "energy_above_hull_meV_per_atom": 55, "cohesive_energy_eV_per_atom": 4.31, "band_gap_eV": 0.0, "states_at_fermi_level_per_eV_per_atom": 0.55, "unenhanced_sommerfeld_coefficient_mJ_per_K2_per_mol_of_atoms": 1.3, "density_g_per_cm3": 8.21, "volume_Å3_per_atom": 16.77, "magnetic_order": "ferromagnetic", "kind_of_order_is_decided_in_this_method": false, "net_moment_μB_per_formula_unit": 0.52, "formation_energy_with_spin_orbit_eV_per_atom": -0.621, "band_gap_with_spin_orbit_eV": 0.0, "states_at_fermi_level_with_spin_orbit_per_eV_per_atom": 0.54, "dimensions_of_bonding": 3, "is_polar": false, "nearest_neighbours_Å": {"Ni–Ga": 2.31, "Au–Ga": 2.52, "Y–Ni": 3.07}, "neighbours": {"Y": "6 Ni (4 at 3.07 and 2 at 3.37 Å), 8 Ga (4 at 3.10 and 4 at 3.15 Å) and 2 Au at 3.37 Å", "Ni1": "4 Ga at 2.52 Å, 4 Au at 2.86 Å and 4 Y at 3.37 Å [distorted cuboctahedron]", "Ni2": "5 Ga (1 at 2.31 and 4 at 2.41 Å) and 4 Y at 3.07 Å", "Au": "4 Ga at 2.52 Å, 4 Ni at 2.86 Å and 4 Y at 3.37 Å [distorted cuboctahedron]", "Ga1 and Ga2": "4 Ni at 2.41 Å, 4 Ga at 2.86 Å and 4 Y at 3.15 Å [distorted cuboctahedron]", "Ga3": "3 Ni (1 at 2.31 and 2 at 2.52 Å), 2 Au at 2.52 Å and 4 Y at 3.10 Å"}, "shortest_distances_of_other_pairs_Å": {"Ni–Ni": 3.87}, "lowest_mixture_of_other_formulas": [{"formula": "YAuGa", "space_group": "Imm2", "share_of_atoms": 0.3, "formation_energy_eV_per_atom": -0.921, "structure_is_by_analogy": true}, {"formula": "YNi3Ga2", "space_group": "P-62m", "share_of_atoms": 0.3, "formation_energy_eV_per_atom": -0.566, "structure_is_by_analogy": true}, {"formula": "Y2Ni3Ga5", "space_group": "Ibam", "share_of_atoms": 0.25, "formation_energy_eV_per_atom": -0.649, "structure_is_from": "Alexandria"}, {"formula": "NiGa", "space_group": "P6/mmm", "share_of_atoms": 0.15, "formation_energy_eV_per_atom": -0.402, "structure_is_by_analogy": true}], "energy_above_that_mixture_meV_per_atom": 55}, "structure": {"cell": {"a": 4.05, "c": 10.229}, "sites": [["Y", "2g", 0, 0.5, 0.2637], ["Ni", "1a", 0, 0, 0], ["Ni", "2g", 0, 0.5, 0.6271], ["Au", "1b", 0.5, 0.5, 0], ["Ga", "1c", 0.5, 0.5, 0.5], ["Ga", "1d", 0, 0, 0.5], ["Ga", "2g", 0, 0.5, 0.8531]], "relaxed_in": "r²SCAN", "before_relaxation": {"source": "a calculated one from the Alexandria database", "space_group": "P-4m2", "cell": {"a": 4.057, "c": 10.482}, "sites": [["Y", "2g", 0, 0.5, 0.2651], ["Ni", "1a", 0, 0, 0], ["Ni", "2g", 0, 0.5, 0.6295], ["Au", "1b", 0.5, 0.5, 0], ["Ga", "1c", 0.5, 0.5, 0.5], ["Ga", "1d", 0, 0, 0.5], ["Ga", "2g", 0, 0.5, 0.8533]]}}, "notes_on_the_results": {"notes": ["The YNi₃Ga₂ in the mixture lies 14 meV per atom below a measured form, which is in space group P6/mmm (COD 1523637).", "The NiGa in the mixture lies 41 meV per atom below a measured form, which is in space group Pm-3m (COD 1523760).", "The magnetic order is undecided, since the lowest states are too close to rank with confidence. DFT often gives a metal weak moments that the real one lacks, so this one's may not be real."]}, "run_times": {"relaxation_and_ground_state": ["The learned potential PET-OMat, first guess at the structure, which DFT may not use (10 atoms): 9 s on 4 vCPUs (AMD EPYC).", "r²SCAN single point, 9 runs: from 10 s (10 atoms, 196 k-points, light settings) to 77 s (20 atoms, 98 k-points, spin-polarised, light settings) on 4 vCPUs (AMD EPYC), summing to 5.2 min.", "r²SCAN single point, 4 runs (spin-polarised): from 15 s (10 atoms, 576 k-points) to 34 s (20 atoms, 108 k-points, light settings) on 16 vCPUs (AMD EPYC), summing to 1.8 min.", "r²SCAN relaxation, 4 runs: from 10 s (10 atoms, 256 k-points, 4 steps) to 65 s (20 atoms, 288 k-points, spin-polarised, 5 steps) on 16 vCPUs (AMD EPYC), summing to 2.3 min.", "r²SCAN single point (20 atoms, 128 k-points, spin-polarised, light settings): 1.7 min on 16 vCPUs (AMD EPYC).", "r²SCAN single point with band energies (10 atoms, 576 k-points, bands at 148 k-points, spin-polarised): 34 s on 16 vCPUs (AMD EPYC).", "r²SCAN single point with density of states (10 atoms, 147 k-points, 1,176-point k-mesh for the density of states, spin-polarised): 18 s on 16 vCPUs (AMD EPYC).", "r²SCAN+SOC single point with density of states (10 atoms, 147 k-points, 1,176-point k-mesh for the density of states): 53 s on 16 vCPUs (AMD EPYC).", "Together these used 2.4 vCPU-hours."]}}